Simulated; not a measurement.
{"formula": "Hf2TaIr", "space_group": "P4/mmm", "property": "Bader charges", "method": {"name": "r²SCAN, with Bader's analysis of the density", "program": "our DFT code", "known_error": "In our tests on over 100 crystals, our DFT code's and VASP's mean charges of an element differed by 0.01 e in the median, and by about 0.3 e at most, in perchlorates, where our DFT code's match a calculation with all the electrons."}, "notes": ["A Bader charge is not an oxidation state: in a salt it's usually smaller, and in an alloy it also counts how the atoms share the space.", "Our own script averages the atoms' charges, and gives any maximum of the density on a bond between two like atoms of a non-metal or metalloid to those atoms.", "Electrons between the atoms, as in an electride, count as an atom's unless the density has a maximum there.", "The values leave out spin–orbit coupling."], "structure": {"cell": {"a": 3.267, "c": 6.951}, "sites": [["Hf", "2g", 0, 0, 0.2656], ["Ta", "1c", 0.5, 0.5, 0], ["Ir", "1d", 0.5, 0.5, 0.5]], "relaxed_in": "r²SCAN", "starting_structure": "a calculated one from the Alexandria database"}, "values": {"mean_charges_e": {"Hf": 1.29, "Ta": -0.71, "Ir": -1.87}, "mean_basin_volumes_Å3": {"Hf": 14.2, "Ta": 22.4, "Ir": 23.3}}, "ground_state": {"method": "r²SCAN", "program": "our DFT code", "energy_above_hull_meV_per_atom": 113, "magnetic_order": "none"}, "run_times": {"this_property": ["Our DFT code, r²SCAN single point with Bader charges (4 atoms, 2,800 k-points): 28 s on 4 vCPUs (Intel Xeon)."]}}